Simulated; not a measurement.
{"formula": "LaNi2SnGe", "space_group": "P4/nmm", "property": "electric field gradients and quadrupole couplings", "method": {"name": "r²SCAN", "program": "our DFT code", "known_error": "In our tests on 74 crystals, 83 quadrupole couplings of various elements lay typically 10% from the measured ones, and within 25% four times in five, though small ones can be far off."}, "notes": ["The gradients are for atoms at rest. Vzz is the tensor's principal value of largest size. A coupling is the size of eQVzz/h, for the isotope's tabulated quadrupole moment Q (Stone, IAEA, INDC(NDS)-0833, 2021). A site's number counts its element's sites in the structure's order.", "Spin–orbit coupling is left out, which can move the gradients at and beside Sn. In our tests it moved some heavy elements' by next to nothing, and Bi's in Bi₂Se₃ by over half."], "caution": "Some of these results are doubtful; see the notes after them.", "values": {"sites": {"La": {"Vzz_1e21_V_per_m2": 5.72, "asymmetry": 0.0, "Vzz_axis": "along c (towards a neighbouring Ge)", "isotope": "139La", "quadrupole_coupling_size_MHz": 28.5, "highest_NQR_line_MHz": 6.1}, "Ni1": {"Vzz_1e21_V_per_m2": 1.06, "asymmetry": 0.0, "isotope": "61Ni", "quadrupole_coupling_size_MHz": 4.17, "highest_NQR_line_MHz": 2.08}, "Ni2": {"Vzz_1e21_V_per_m2": -1.79, "asymmetry": 0.0, "isotope": "61Ni", "quadrupole_coupling_size_MHz": 7.02, "highest_NQR_line_MHz": 3.51}, "Sn": {"Vzz_1e21_V_per_m2": -15.4, "asymmetry": 0.0}, "Ge": {"Vzz_1e21_V_per_m2": -0.49, "asymmetry": 0.0, "isotope": "73Ge", "quadrupole_coupling_size_MHz": 2.32, "highest_NQR_line_MHz": 0.386}}}, "structure": {"origin_choice": 2, "cell": {"a": 4.297, "c": 10.053}, "sites": [["La", "2c", 0.25, 0.25, 0.2291], ["Ni", "2a", 0.75, 0.25, 0], ["Ni", "2c", 0.25, 0.25, 0.6469], ["Sn", "2b", 0.75, 0.25, 0.5], ["Ge", "2c", 0.25, 0.25, 0.8844]], "relaxed_in": "r²SCAN", "starting_structure": "a calculated one from the Open Quantum Materials Database"}, "ground_state": {"method": "r²SCAN", "program": "our DFT code", "energy_above_hull_meV_per_atom": 0, "magnetic_order": "none"}, "notes_on_the_results": {"notes": ["The gradient at Ni1 and Ni2 is less sure than the known error says. In our repeats of gradients over 0.3 × 10²¹ V/m² that passed our other checks, our DFT code's and VASP's sizes differed by over a quarter at 17 of 48 sites of Ni and 12 of 44 of Ir, against 4% of all others.", "At Ni1, Ni2, Sn and Ge, a coarser mesh of k-points may change the gradient by up to a quarter, or by 0.04 × 10²¹ V/m² where it is small."]}, "run_times": {"this_property": ["Our DFT code, r²SCAN single point with electric field gradients (10 atoms, 2,250 k-points): 31 s on 16 vCPUs (AMD EPYC).", "Our DFT code, r²SCAN single point with electric field gradients (10 atoms, 968 k-points): 45 s on 4 vCPUs (AMD EPYC).", "Together these used 11 vCPU-minutes."]}}